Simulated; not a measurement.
{"formula": "MnGaMoO6", "space_group": "P4_2nm", "property": "electric field gradients and quadrupole couplings", "method": {"name": "r²SCAN+U (U = 1.7 eV on Mn and 2.7 eV on Mo)", "program": "dft", "known_error": "In our tests on 74 crystals, none a known magnet or with a U, 83 quadrupole couplings lay typically 10% from the measured ones, but small ones can be far off, and in four salts with nearly degenerate d orbitals Fe's Mössbauer splittings were mostly 1.6 to 3 times too large."}, "notes": ["The gradients are for atoms at rest. Vzz is the tensor's principal value of largest size. A coupling is the size of eQVzz/h, for the isotope's tabulated quadrupole moment Q (Stone, IAEA, INDC(NDS)-0833, 2021). A site's number counts its element's sites in the structure's order.", "The gradients are those of the magnetic state, whose order, uneven filling of the orbitals or slight distortion can give a site a gradient or an asymmetry that the structure's symmetry forbids. Where it makes a site's atoms differ, the largest is given. An NQR line leaves out the hyperfine field of that order, which would split it.", "The remaining notes are on the crystal's structure and ground state.", "The gap in r²SCAN+U may be too narrow, but a U on Mo or W can also open a gap in a crystal that is really a metal.", "r²SCAN+U can choose the wrong magnetic order, or give one to a crystal that really has none."], "caution": "Some of these results are doubtful; see the notes after them.", "values": {"sites": {"Mn": {"Vzz_1e21_V_per_m2": -2.66, "asymmetry": 0.65, "isotope": "55Mn", "quadrupole_coupling_size_MHz": 21.2, "highest_NQR_line_MHz": 5.95}, "Ga": {"Vzz_1e21_V_per_m2": 1.48, "asymmetry": 0.93, "Vzz_axis": "at right angles to c", "isotope": "69Ga", "quadrupole_coupling_size_MHz": 6.14, "highest_NQR_line_MHz": 3.48}, "Mo": {"Vzz_1e21_V_per_m2": 10.1, "asymmetry": 0.87, "isotope": "95Mo", "quadrupole_coupling_size_MHz": 5.36, "highest_NQR_line_MHz": 1.45}, "O1": {"Vzz_1e21_V_per_m2": -5.97, "asymmetry": 0.99, "isotope": "17O", "quadrupole_coupling_size_MHz": 3.7, "highest_NQR_line_MHz": 0.979}, "O2": {"Vzz_1e21_V_per_m2": -6.13, "asymmetry": 0.5, "isotope": "17O", "quadrupole_coupling_size_MHz": 3.79, "highest_NQR_line_MHz": 1.09}, "O3": {"Vzz_1e21_V_per_m2": 6.31, "asymmetry": 0.92, "isotope": "17O", "quadrupole_coupling_size_MHz": 3.91, "highest_NQR_line_MHz": 1.05}}}, "structure": {"cell": {"a": 4.508, "c": 8.978}, "sites": [["Mn", "2a", 0, 0, 0], ["Ga", "2a", 0, 0, 0.334], ["Mo", "2a", 0, 0, 0.6672], ["O", "4c", 0.1918, 0.1918, 0.8383], ["O", "4c", 0.1959, 0.1959, 0.1632], ["O", "4c", 0.2002, 0.2002, 0.4995]], "relaxed_in": "r²SCAN+U (U = 1.7 eV on Mn and 2.7 eV on Mo)", "starting_structure": "a calculated one from the Alexandria database"}, "ground_state": {"method": "r²SCAN+U", "program": "dft", "energy_above_hull_meV_per_atom": 39, "magnetic_order": "ferromagnetic"}, "notes_on_the_results": {"notes": ["By Löwdin's projections, Ga's p orbital along the axis of Vzz holds 0.42 electrons, and the two across it 0.45 each on average. These counts move charge from anions to cations, so they compare only between sites with like neighbours, and to about 0.03 electron. In our tests an imbalance of under 0.2 electron followed the gradient poorly.", "Where the asymmetry is near 1, Vzz's sign and axis say little.", "The remaining notes are on the crystal's structure and ground state.", "The gap depends on the magnetic order: on the k-points of the final runs in r²SCAN+U, an order with opposed spins at +1.6 meV per Mn or Mo atom has a gap about 0.5 eV wider than the given order's.", "The electrons with a U may settle in several states, and this is the lowest that a search found in this cell."]}, "run_times": {"this_property": ["r²SCAN+U single point with electric field gradients (18 atoms, 256 k-points, spin-polarised): 27 s on 16 vCPUs (AMD EPYC).", "r²SCAN+U single point (18 atoms, 256 k-points, spin-polarised): 30 s on 16 vCPUs (AMD EPYC).", "Together these used 15 vCPU-minutes."]}}